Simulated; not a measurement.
{"formula": "Ag2SnAsS4", "space_group": "P1", "property": "electric field gradients and quadrupole couplings", "method": {"name": "r²SCAN", "program": "dft", "known_error": "In our tests on 74 crystals, 83 quadrupole couplings of various elements lay typically 10% from the measured ones, and within 25% four times in five, though small ones can be far off."}, "notes": ["The gradients are for atoms at rest. Vzz is the tensor's principal value of largest size. A coupling is the size of eQVzz/h, for the isotope's tabulated quadrupole moment Q (Stone, IAEA, INDC(NDS)-0833, 2021). A site's number counts its element's sites in the structure's order.", "Spin–orbit coupling is left out, which can move the gradients at and beside Sn. In our tests it moved some heavy elements' by next to nothing, and Bi's in Bi₂Se₃ by over half."], "structure": {"cell": {"a": 4.034, "b": 6.531, "c": 6.734, "alpha": 82.49, "beta": 88.65, "gamma": 74.31}, "sites": [["Ag", "1a", 0, 0, 0], ["Ag", "1a", 0.2072, 0.5375, 0.7377], ["Sn", "1a", 0.6762, 0.5125, 0.2286], ["As", "1a", 0.5137, 0.0151, 0.5124], ["S", "1a", 0.2324, 0.3036, 0.0842], ["S", "1a", 0.6049, 0.8247, 0.8257], ["S", "1a", 0.7396, 0.286, 0.5791], ["S", "1a", 0.984, 0.7872, 0.3706]], "relaxed_in": "r²SCAN", "starting_structure": "a calculated one from the Alexandria database"}, "values": {"sites": {"Ag1": {"Vzz_1e21_V_per_m2": -6.74, "asymmetry": 0.71}, "Ag2": {"Vzz_1e21_V_per_m2": 7.29, "asymmetry": 0.1}, "Sn": {"Vzz_1e21_V_per_m2": -7.94, "asymmetry": 0.48}, "As": {"Vzz_1e21_V_per_m2": -13.0, "asymmetry": 0.16, "Vzz_axis": "at 50° to its shortest bond (to S)", "isotope": "75As", "quadrupole_coupling_size_MHz": 97.9, "highest_NQR_line_MHz": 49.2}, "S1": {"Vzz_1e21_V_per_m2": -6.78, "asymmetry": 0.44, "isotope": "33S", "quadrupole_coupling_size_MHz": 11.4, "highest_NQR_line_MHz": 5.87}, "S2": {"Vzz_1e21_V_per_m2": 12.5, "asymmetry": 0.36, "isotope": "33S", "quadrupole_coupling_size_MHz": 21.0, "highest_NQR_line_MHz": 10.7}, "S3": {"Vzz_1e21_V_per_m2": 10.1, "asymmetry": 0.78, "isotope": "33S", "quadrupole_coupling_size_MHz": 16.9, "highest_NQR_line_MHz": 9.27}, "S4": {"Vzz_1e21_V_per_m2": 9.65, "asymmetry": 0.48, "isotope": "33S", "quadrupole_coupling_size_MHz": 16.2, "highest_NQR_line_MHz": 8.4}}}, "ground_state": {"method": "r²SCAN", "program": "dft", "energy_above_hull_meV_per_atom": 91, "magnetic_order": "none"}, "notes_on_the_results": {"notes": ["By Löwdin's projections, As's p orbital along the axis of Vzz holds 1.05 electrons, and the two across it 0.83 each on average. These counts move charge from anions to cations, so they compare only between sites with like neighbours, and to about 0.03 electron. In our tests such counts followed large changes of a gradient, but not always those of about 10%.", "At Ag1, Ag2, Sn, S1, S2, S3 and S4, a coarser mesh of k-points may change the gradient by up to a quarter, or by 0.04 × 10²¹ V/m² where it is small."]}, "run_times": {"this_property": ["r²SCAN single point with electric field gradients, 2 runs (8 atoms): 45 s (1,152 k-points) and 88 s (2,520 k-points) on 16 vCPUs (AMD EPYC).", "r²SCAN single point (8 atoms, 576 k-points): 34 s on 16 vCPUs (AMD EPYC).", "Together these used 45 vCPU-minutes."]}}